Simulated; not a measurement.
{"formula": "SrLaAgS3", "space_group": "Pnma", "property": "electric field gradients and quadrupole couplings", "method": {"name": "r²SCAN", "program": "dft", "known_error": "In our tests on 74 crystals, 83 quadrupole couplings of various elements lay typically 10% from the measured ones, and within 25% four times in five, though small ones can be far off."}, "notes": ["The gradients are for atoms at rest. Vzz is the tensor's principal value of largest size. A coupling is the size of eQVzz/h, for the isotope's tabulated quadrupole moment Q (Stone, IAEA, INDC(NDS)-0833, 2021). A site's number counts its element's sites in the structure's order.", "The remaining notes are on the crystal's structure and ground state.", "r²SCAN puts Cu's and Ag's filled d levels too high, so such a compound's gap is typically 0.6 to 1.1 eV too narrow, and can close."], "caution": "Some of these results are doubtful; see the notes after them.", "values": {"sites": {"Ag": {"Vzz_1e21_V_per_m2": 2.96, "asymmetry": 0.26}, "Sr": {"Vzz_1e21_V_per_m2": -2.01, "asymmetry": 0.87, "isotope": "87Sr", "quadrupole_coupling_size_MHz": 14.8, "highest_NQR_line_MHz": 2.31}, "La": {"Vzz_1e21_V_per_m2": 3.94, "asymmetry": 0.58, "Vzz_axis": "at 75° to its shortest bond (to S)", "isotope": "139La", "quadrupole_coupling_size_MHz": 19.6, "highest_NQR_line_MHz": 4.05}, "S1": {"Vzz_1e21_V_per_m2": 3.4, "asymmetry": 0.01, "isotope": "33S", "quadrupole_coupling_size_MHz": 5.71, "highest_NQR_line_MHz": 2.86}, "S2": {"Vzz_1e21_V_per_m2": 5.13, "asymmetry": 0.65, "isotope": "33S", "quadrupole_coupling_size_MHz": 8.6, "highest_NQR_line_MHz": 4.59}, "S3": {"Vzz_1e21_V_per_m2": 3.58, "asymmetry": 0.11, "isotope": "33S", "quadrupole_coupling_size_MHz": 6.01, "highest_NQR_line_MHz": 3.01}}}, "structure": {"cell": {"a": 11.427, "b": 4.259, "c": 11.86}, "sites": [["Ag", "4c", 0.2463, 0.25, 0.2164], ["Sr", "4c", 0.3219, 0.25, 0.4969], ["La", "4c", 0.4902, 0.25, 0.8165], ["S", "4c", 0.0428, 0.25, 0.1404], ["S", "4c", 0.2211, 0.25, 0.822], ["S", "4c", 0.3954, 0.25, 0.0588]], "relaxed_in": "r²SCAN", "starting_structure": "a calculated one from the Open Quantum Materials Database"}, "ground_state": {"method": "r²SCAN", "program": "dft", "energy_above_hull_meV_per_atom": 34, "magnetic_order": "none"}, "notes_on_the_results": {"notes": ["Where the asymmetry is near 1, Vzz's sign and axis say little."]}, "run_times": {"this_property": ["r²SCAN single point with electric field gradients (24 atoms, 84 k-points): 19 s on 16 vCPUs (Intel Xeon)."]}}